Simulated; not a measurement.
{"formula": "Zn7P10", "space_group": "Fdd2", "property": "point defect", "of": {"defect": "S on P's site", "site": ["P", "16b", 0.0798, 0.2482, 0.2149]}, "method": {"name": "HSE06 supercell at one k-point, with the atoms held where r²SCAN left them after a search in PBEsol, and corrected for its size", "program": "VASP 6.6.1, with our DFT code for the band gap and the permittivities, and pydefect 0.10.1 for the correction"}, "notes": ["Only the nearest neighbours are listed, so longer bonds may be left out.", "A shallow level's depth isn't the hybrid's own, since the model takes its mass and permittivity from the study in r²SCAN.", "The remaining notes are on the crystal's structure and ground state.", "The gap in r²SCAN is typically 20 to 30% too narrow, by our tests."], "caution": "Some of these results are doubtful; see the notes after them.", "values": {"host_band_gap_eV": 2.12, "stable_charges": [1, 0], "further_charges_may_be_stable": true, "transition_levels": [{"charges": "+1/0", "above_valence_band_eV": 2.1, "below_conduction_band_eV": 0.02, "kind": "shallow donor"}]}, "structure": {"cell": {"a": 21.507, "b": 26.074, "c": 4.36}, "sites": [["Zn", "8a", 0, 0, 0], ["Zn", "16b", 0.0002, 0.2019, 0.4709], ["Zn", "16b", 0.1117, 0.2896, 0.6666], ["Zn", "16b", 0.1204, 0.4226, 0.2698], ["P", "16b", 0.036, 0.1376, 0.821], ["P", "16b", 0.0416, 0.0611, 0.6375], ["P", "16b", 0.0439, 0.4402, 0.8615], ["P", "16b", 0.0497, 0.3696, 0.5967], ["P", "16b", 0.0798, 0.2482, 0.2149]], "relaxed_in": "r²SCAN", "starting_structure": "a calculated one from the Materials Cloud three-dimensional crystals database, as copied in the data set Massive Atomic Diversity"}, "ground_state": {"method": "r²SCAN", "program": "our DFT code", "energy_above_hull_meV_per_atom": 71, "magnetic_order": "none"}, "notes_on_the_results": {"notes": ["Charges from +1 to −1 were calculated, in a supercell of 102 atoms whose images lie 12.6 Å apart. There, at one mean-value k-point, away from Γ, VASP relaxed twelve defect structures with PBEsol, and then, with r²SCAN, the best at each charge that the defect held. A relaxation stops, often at its first step in the second functional, once it is predicted to gain under 4 meV more in the first or 8 meV in the second, and that gain is counted. One that runs out of steps may have up to 50 meV left. The size correction (after Kumagai and Oba) uses a static permittivity of 18 to 20 by axis. Of three sites it is on the one that is lowest at a charge of +1, by 1.12 and 1.17 eV in PBEsol. Its other charges were started only there, and on another site its levels may differ. Of the five sites that P has, only three were calculated.", "VASP then ran HSE06 on two of the defect's structures and on the perfect cell, with the atoms held. Those are the states that were stable in r²SCAN or might become so, and the hybrid hasn't tested any other charge. The valence-band top is the perfect cell's highest level, moved by r²SCAN's step from its k-point to the true top, and the gap of 2.1 eV is HSE06's by our DFT code.", "As the Fermi level rises through the gap, the defect's charge goes from +1 to 0. (+1/0) is shallow: no deeper state of its electron was found, and a hydrogen-like model with a calculated band mass of 0.44 free-electron masses binds it by roughly 0.017 eV. No negative state was found to be stable in the gap.", "Counting from the valence-band top, the study from r²SCAN's energies, in the same gap, has (+1/0) shallow, about 0.017 eV from the conduction-band bottom by a hydrogen-like model.", "At a charge of +1, it has 4 Zn at 2.36 to 2.49 Å, where P had 5 Zn at 2.35 to 2.71 Å (of which 1 Zn is now 3.58 Å away), and one Zn atom has moved 0.7 Å away from the defect's site.", "In HSE06 some of the charge is in a band at a charge of 0, so that state is left out.", "At a charge of −1 the extra electrons spread widely from each of the search's usual starting structures that settled in PBEsol, whose conduction band lies too low. So four distorted starting structures were relaxed again at a k-point where that band lies 0.08 eV higher. None gave a settled structure with those electrons localised in the gap. A DX centre isn't ruled out.", "These further numbers aren't settled. A state at a charge of 0 isn't counted, since some of the charge is in a band. If it is counted, then by HSE06's own states, at +1 and 0, (+1/0) lies 0.09 eV inside the conduction band. The energy of so spread an electron depends on the cell. At its one k-point, the perfect crystal's lowest empty level lies 0.27 eV above the conduction-band bottom, and the electron gains up to 0.07 eV by exchange with itself."], "on_the_method": {"known_error": "Twenty donors' levels were 0.13 eV from measured ones on average, but the eight deeper than 0.1 eV were 0.3 off and the worst 1.2."}}, "run_times": {"this_property": ["Our DFT code, r²SCAN single point (34 atoms, 24 k-points): 27 s on 4 vCPUs (AMD EPYC).", "Our DFT code, HSE06 single point with band energies (34 atoms, 24 k-points, bands at 4 k-points): 5.6 min on 32 vCPUs (AMD EPYC).", "Our DFT code, r²SCAN single point with band energies (34 atoms, 40 k-points, bands at 4 k-points): 17 s on 16 vCPUs (AMD EPYC).", "Our DFT code, r²SCAN DFPT Γ-point phonons, permittivity and Born charges with their ground state (34 atoms, 36 k-points, 243-point k-mesh for the density and further k-points of its own for the field's response): 6.6 min on 16 vCPUs (AMD EPYC).", "pydefect, finite-size charge corrections, 13 runs: 2 to 3 s each on 4 vCPUs (AMD EPYC), summing to 31 s.", "Its runs, timed or not, include those on the perfect crystal, and the semilocal search for the defect's structures."]}}